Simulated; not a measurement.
{"formula": "Ag2SbAsS4", "space_group": "Imma", "property": "relaxed structure and formation energy", "method": {"name": "r²SCAN", "program": "dft", "known_error": "On compounds other than oxides and halides in our tests, it missed measured formation enthalpies by 0.06 eV per atom and volumes by 1.6% on average. Its competing phases and elements may have used any of our builds. Put on one zero, their energies agreed within 0.13 meV per atom in nine of ten, but about one magnetic run in fifty ended in another state."}, "notes": ["A learned potential took the relaxation's first steps, and DFT finished it. No distortion of lower symmetry was looked for, except any that an order of spins or orbitals brings, so the crystal may be unstable against one.", "The values with spin–orbit coupling rest on a further run, with no atom moved. All the others leave it out.", "The hull is built from a list of measured and predicted phases of these elements, in the same method. Most of those were relaxed by a learned potential and then loosely by DFT, which in a few left the potential's cell as it was.", "In our tests the cohesive energies of 22 transition metals missed by 0.4 eV per atom on average, and a compound carries its elements' errors in proportion.", "A label such as Ag1 counts that element's sites, in the structure's order.", "Our list of phases has no other structure of this formula, so none was compared.", "r²SCAN puts Cu's and Ag's filled d levels too high, so such a compound's gap is typically 0.6 to 1.1 eV too narrow, and can close."], "caution": "Some of these results are doubtful; see the notes after them.", "structure": {"cell": {"a": 7.609, "b": 7.797, "c": 10.854}, "sites": [["Ag", "4a", 0, 0, 0], ["Ag", "4c", 0.25, 0.25, 0.25], ["Sb", "4b", 0, 0, 0.5], ["As", "4d", 0.25, 0.25, 0.75], ["S", "8h", 0, 0.0155, 0.7517], ["S", "8i", 0.2476, 0.25, 0.9935]], "relaxed_in": "r²SCAN", "before_relaxation": {"source": "a calculated one from the Alexandria database", "space_group": "Imma", "cell": {"a": 7.643, "b": 7.846, "c": 10.897}, "sites": [["Ag", "4a", 0, 0, 0], ["Ag", "4c", 0.25, 0.25, 0.25], ["Sb", "4b", 0, 0, 0.5], ["As", "4d", 0.25, 0.25, 0.75], ["S", "8h", 0, 0.0163, 0.7517], ["S", "8i", 0.2479, 0.25, 0.9934]]}}, "values": {"formation_energy_eV_per_atom": -0.116, "energy_above_hull_meV_per_atom": 104, "cohesive_energy_eV_per_atom": 2.99, "band_gap_eV": 0.0, "states_at_fermi_level_per_eV_per_atom": 0.03, "unenhanced_sommerfeld_coefficient_mJ_per_K2_per_mol_of_atoms": 0.06, "density_g_per_cm3": 5.58, "volume_Å3_per_atom": 20.12, "magnetic_order": "none", "formation_energy_with_spin_orbit_eV_per_atom": -0.11, "band_gap_with_spin_orbit_eV": 0.0, "states_at_fermi_level_with_spin_orbit_per_eV_per_atom": 0.03, "dimensions_of_bonding": 3, "is_polar": false, "nearest_neighbours_Å": {"As–S": 2.64, "Ag–S": 2.7, "Sb–S": 2.73}, "neighbours": {"Ag1": "6 S (2 at 2.70 and 4 at 2.71 Å) [AgS₆ octahedron, angles 87 to 93°]", "Ag2": "6 S (2 at 2.78 and 4 at 2.81 Å) [AgS₆ octahedron, angles 85 to 95°]", "Sb": "6 S (2 at 2.73 and 4 at 2.74 Å) [SbS₆ octahedron, angles 87 to 93°]", "As": "6 S at 2.64 Å [AsS₆ octahedron]", "S1": "2 As at 2.64 Å, 3 Ag (1 at 2.70 and 2 at 2.81 Å) and 1 Sb at 2.73 Å", "S2": "1 As at 2.64 Å, 3 Ag (2 at 2.71 and 1 at 2.78 Å) and 2 Sb at 2.74 Å"}, "shortest_distances_of_other_pairs_Å": {"Ag–Ag": 3.8, "Ag–Sb": 3.8, "Sb–Sb": 3.9}, "lowest_mixture_of_other_formulas": [{"formula": "AgAsS2", "space_group": "R-3", "share_of_atoms": 0.5, "formation_energy_eV_per_atom": -0.177, "structure_is_from": "the Materials Project"}, {"formula": "AgSbS2", "space_group": "C2/c", "share_of_atoms": 0.5, "formation_energy_eV_per_atom": -0.264, "structure_is_from": "the Materials Project"}], "energy_above_that_mixture_meV_per_atom": 104}, "notes_on_the_results": {"notes": ["The states at the Fermi level are averaged over about 0.1 eV. Its bands overlap so little that this average may be what gives it most of them, so they and the Sommerfeld coefficient are only rough.", "Through its 6 S, Ag1 shares edges with 6 Ag, 2 Sb and 4 As, and corners with 6 Sb. Through its 6 S, Ag2 shares edges with 6 Ag, 4 Sb and 2 As, and corners with 6 As. Through its 6 S, Sb shares edges with 6 Ag, 2 Sb and 4 As, and corners with 6 Ag. Through its 6 S, As shares edges with 6 Ag, 4 Sb and 2 As, and corners with 6 Ag.", "The formation energy is relative to fcc Ag, rhombohedral Sb, black As (not its usual form) and orthorhombic S₈.", "No lower state came from starting with parallel spins.", "It has no gap, as the valence and conduction bands overlap, by at least 0.05 eV.", "With spin–orbit coupling it has no gap, as the valence and conduction bands overlap by at least 0.05 eV. Without it there is none, as they overlap by at least 0.05 eV. The two overlaps come from different k-points, so a change in them needn't all be the coupling's."]}, "run_times": {"relaxation_and_ground_state": ["The learned potential PET-MAD, first guess at the structure, which DFT may not use (16 atoms): 11 s on 4 vCPUs (AMD EPYC).", "r²SCAN single point, 2 runs (16 atoms): 14 s (5×5×5 k-mesh, light settings) and 16 s (3×3×3 k-mesh, spin-polarised) on 4 vCPUs (AMD EPYC).", "r²SCAN single point, 3 runs (16 atoms): from 8 s (5×5×5 k-mesh, spin-polarised, light settings) to 11 s (300 k-points) on 16 vCPUs (AMD EPYC), summing to 29 s.", "r²SCAN relaxation, 2 runs (16 atoms): 10 s (4×4×4 k-mesh, 5 steps) and 12 s (5×5×5 k-mesh, 3 steps) on 16 vCPUs (AMD EPYC).", "r²SCAN single point with band energies, 3 runs (16 atoms, 5×5×5 k-mesh): from 8 s (bands at 19 k-points) to 34 s (bands at 370 k-points) on 16 vCPUs (AMD EPYC), summing to 61 s.", "r²SCAN single point with band energies (16 atoms, 5×5×5 k-mesh, bands at 15 k-points): 17 s on 4 vCPUs (AMD EPYC).", "r²SCAN single point with density of states (16 atoms, 4×4×4 k-mesh, 8×8×8 k-mesh for the density of states): 16 s on 16 vCPUs (AMD EPYC).", "r²SCAN+SOC single point with density of states (16 atoms, 4×4×4 k-mesh, 8×8×8 k-mesh for the density of states): 38 s on 16 vCPUs (AMD EPYC).", "r²SCAN+SOC single point with band energies (16 atoms, 4×4×4 k-mesh, bands at 11 k-points): 21 s on 16 vCPUs (AMD EPYC).", "Together these used 54 vCPU-minutes."]}}